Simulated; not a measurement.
{"formula": "Cs4NpBr7", "space_group": "C2/m", "property": "band gap", "method": {"name": "HSE06, without phonons or spin–orbit coupling", "program": "dft", "known_error": "We have no test on such magnets, and in our tests on four magnetic dioxides of actinides HSE06 missed the measured gap by 0.3 eV on average."}, "notes": ["The least direct gap is taken within one spin.", "Spin–orbit coupling, which is left out, splits a partly filled f shell, and may change this gap markedly.", "Coordinates of k are in the reciprocal axes of the conventional cell.", "The remaining notes are on the crystal's structure and ground state.", "A partly filled 5f shell has several states in r²SCAN, and a calculation can end in one that is up to 0.1 eV per atom above the lowest, with another gap and another ranking of the magnetic orders.", "The ground state's moments on neptunium are the spins alone, without the orbital moments that spin–orbit coupling brings. The real moments on neptunium, and their order, may be quite different, or they may vanish.", "r²SCAN puts the filled 5f levels of neptunium too high and the empty ones too low, so the real gap may be much wider than r²SCAN's, as it was by 1.5 to 2 eV in our tests of three dioxides.", "r²SCAN+rVV10 can choose the wrong magnetic order, or give one to a crystal that really has none."], "caution": "The crystal's structure or ground state is in some doubt; see the notes after the results.", "values": {"band_gap_eV": 3.49, "gap_type": "indirect", "valence_top_at": "Γ", "conduction_bottom_at": "zone-boundary point k = (0.5, 0.5, −0.5)", "least_direct_gap_eV": 3.55, "least_direct_gap_at": "zone-boundary point k = (0, 0, 0.5)", "band_gap_with_spin_orbit_eV": null}, "structure": {"cell": {"a": 17.86, "b": 5.863, "c": 12.027, "beta": 124.05}, "sites": [["Cs", "4i", 0.2687, 0, 0.6621], ["Cs", "4i", 0.4239, 0, 0.2343], ["Np", "2a", 0, 0, 0], ["Br", "2b", 0, 0.5, 0], ["Br", "4i", 0.0772, 0, 0.2804], ["Br", "4i", 0.172, 0, 0.0334], ["Br", "4i", 0.3608, 0, 0.4597]], "relaxed_in": "r²SCAN+rVV10", "starting_structure": "a calculated one from the Alexandria database"}, "ground_state": {"method": "r²SCAN+rVV10", "program": "dft", "energy_above_hull_meV_per_atom": 66, "band_gap_eV": 1.72, "band_gap_with_spin_orbit_eV": 1.59, "magnetic_order": "ferromagnetic", "kind_of_order_is_decided_in_this_method": false}, "notes_on_the_results": {"notes": ["Both edges belong to the majority spin.", "HSE06 with spin–orbit coupling isn't set up here for magnets. The change that the coupling makes in r²SCAN+rVV10 would leave a gap of 3.36 eV, but what it does to this partly filled shell there needn't hold in HSE06.", "The remaining notes are on the crystal's structure and ground state.", "The magnetic order is undecided, since the lowest states are too close to rank with confidence."]}, "run_times": {"this_property": ["HSE06 single point with band energies, 2 runs (12 atoms, 24 k-points, bands at 3 k-points, spin-polarised): 4.1 to 9.4 min each on 32 vCPUs (Intel Xeon).", "PBEsol+U single point, 3 runs (12 atoms, 9 k-points, spin-polarised): 11 to 72 s each on 4 vCPUs (Intel Xeon), summing to 2.1 min.", "PBEsol+U search for the lowest filling of the orbitals (12 atoms, 9 k-points, spin-polarised, light settings): 3.4 min on 4 vCPUs (Intel Xeon).", "Together these used 7.6 vCPU-hours."]}}